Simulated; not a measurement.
{"formula": "InSb", "space_group": "F-43m", "property": "relaxed structure and ground state", "method": {"name": "PBE", "program": "dft", "in_general": "The crystal is relaxed with density functional theory in a plane-wave PAW code, using PBE, a GGA functional, with spin. DFT starts from a learned potential's guess (PET-MAD or PET-OMat) where that lies near the starting structure, and from the starting structure too where the guess goes far. A few collinear magnetic orders are tried wherever a moment survives, and the relaxation keeps the starting symmetry unless such an order lowers it. All this is at 0 K, for perfectly ordered crystals, without zero-point energy, spin–orbit coupling, a Hubbard U or long-range dispersion forces."}, "structure": {"cell": {"a": 6.635}, "sites": [["In", "4a", 0, 0, 0], ["Sb", "4c", 0.25, 0.25, 0.25]], "relaxed_in": "PBE", "starting_structure": "a measured one from the Crystallography Open Database", "before_relaxation": {"space_group": "F-43m", "cell": {"a": 6.487}, "sites": [["In", "4a", 0, 0, 0], ["Sb", "4c", 0.25, 0.25, 0.25]]}}, "values": {"volume_Å3_per_atom": 36.51, "density_g_per_cm3": 5.38, "formation_energy_eV_per_atom": -0.125, "band_gap_eV": 0.0, "magnetic_order": "none"}, "measured": ["Measured at an unlisted temperature: a = 6.478 Å (Wyckoff, Crystal Structures, volume 1, 1963; COD 9008853). The relaxed volume is 7.5% larger.", "The calculation began from the structure of COD 1538815 (Kolm et al., Physical Review 108, 965, 1957)."], "notes_on_the_results": {"notes": ["Relaxed InSb: space group F-43m, 2 atoms in the primitive cell, 36.51 Å³ per atom, 5.38 g/cm³", "Neighbours: In has 4 Sb at 2.87 Å [tetrahedron]. Sb has 4 In at 2.87 Å [tetrahedron].", "Formation energy: −0.125 eV per atom, from tetragonal In (space group I4/mmm) and rhombohedral Sb (space group R-3m).", "Magnetism: no moments survive from a start with parallel spins.", "Band gap (PBE): none, or under 0.05 eV, as the valence and conduction bands touch or nearly do. The density of states at the Fermi level, averaged over about 0.1 eV, is under 0.02 per eV per atom."]}, "run_times": {"this_calculation": ["PBE single point, 3 runs (2 atoms): from 1 s (5×5×5 k-mesh, spin-polarised) to 2 s (9×9×9 k-mesh, spin-polarised, light settings) on 4 vCPUs (Intel Xeon), summing to 4 s.", "PBE relaxation, 3 runs (2 atoms): from 6 s (11×11×11 k-mesh, 3 steps) to 11 s (11×11×11 k-mesh, 5 steps) on 4 vCPUs (Intel Xeon), summing to 23 s.", "PBE single point with band energies, 3 runs (2 atoms, 9×9×9 k-mesh): from 1 s (bands at 2 k-points) to 6 s (bands at 332 k-points) on 4 vCPUs (Intel Xeon), summing to 10 s.", "Together these used 2.5 vCPU-minutes."]}}